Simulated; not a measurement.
{"series": "SiI2CH3* → CH3* + SiI2*, on the clean faces of conductors", "what_changes": "the face", "about": "These values are gathered from the members' own records, and the series may have further members that aren't given here. A pair of members is compared in the methods that have both. The methods disagree on it if two put it in opposite orders, each by more than any stated margin, and it's otherwise too close to tell if one is within that margin. Signs are counted likewise. A percentage is null where the mean size is within the margin. Agreement between methods doesn't show that they're right.", "quantities": [{"quantity": "the reaction's energy, in eV", "methods_and_checks": ["Plane-wave PAW DFT. rev-vdW-DF2 made the structures and vibrations, from starts that learned potentials proposed, and r²SCAN+rVV10, optB88-vdW and RPBE are single points on those structures. optB88-vdW is close kin to rev-vdW-DF2, so their agreement shows little, and RPBE has no dispersion, so it binds large fragments too weakly. A star marks what is adsorbed. Each fragment is alone in its cell on a clean face, where a film that grows is crowded and rough. Energies are electronic, with no zero-point energy unless they say so. Against 9 binding energies of H, O and small molecules on Ru, Rh and Ir, derived from measurements, the mean absolute error was 0.33 eV (29% of the mean size) in rev-vdW-DF2, 0.49 (43%) in r²SCAN+rVV10, 0.33 (29%) in optB88-vdW and 0.29 (25%) in RPBE. In rev-vdW-DF2, all of them were too strong. RPBE's error is mostly that of NH₃ and two alkanes, which it binds too weakly or not at all. In rev-vdW-DF2, 7 differences between them of over 0.2 eV (0.61 on average) were 25% off, and 100% had the right sign. So rev-vdW-DF2 missed our pass mark (0.2 eV and 25%, with differences under 50% off and 85% right in sign). Trends between faces are barely tested. No measured case had a halogen, a precursor or a large ligand, or was on Mo or a compound."], "members": [{"member": "C49-TiSi₂(021)", "rev-vdW-DF2": -0.39, "r²SCAN+rVV10": -0.33, "optB88-vdW": -0.23, "RPBE": -0.02}, {"member": "C54-TiSi₂(111)", "rev-vdW-DF2": 0.32, "r²SCAN+rVV10": 0.3, "optB88-vdW": 0.37, "RPBE": 0.32}, {"member": "C54-TiSi₂(131)", "rev-vdW-DF2": 0.75, "r²SCAN+rVV10": 0.69, "optB88-vdW": 0.71, "RPBE": 0.65}, {"member": "Cu(111)", "rev-vdW-DF2": 0.1, "r²SCAN+rVV10": -0.12, "optB88-vdW": 0.23, "RPBE": 0.07}, {"member": "HfSi(210)", "rev-vdW-DF2": 0.67, "r²SCAN+rVV10": 0.71, "optB88-vdW": 0.75, "RPBE": 0.86}, {"member": "Mo₃Si(110)", "rev-vdW-DF2": 0.36, "r²SCAN+rVV10": 0.5, "optB88-vdW": 0.38, "RPBE": 0.44}, {"member": "Mo₅Si₃(110)", "rev-vdW-DF2": -0.22, "r²SCAN+rVV10": -0.27, "optB88-vdW": -0.21, "RPBE": -0.18}, {"member": "NbSi₂(10-12)", "note": "SiI2* moves distant atoms of the slab by up to 0.8 Å, so its energy may include a change of the face itself.", "rev-vdW-DF2": -0.08, "r²SCAN+rVV10": -0.36, "optB88-vdW": 0.03, "RPBE": -0.01}, {"member": "PtSi(011)", "rev-vdW-DF2": -0.33, "r²SCAN+rVV10": -0.3, "optB88-vdW": -0.29, "RPBE": -0.11}, {"member": "TaSi₂(10-12)", "rev-vdW-DF2": 0.14, "r²SCAN+rVV10": 0.02, "optB88-vdW": 0.21, "RPBE": 0.19}, {"member": "TiSi(210)", "rev-vdW-DF2": 0.5, "r²SCAN+rVV10": 0.62, "optB88-vdW": 0.64, "RPBE": 0.85}, {"member": "Ti₅Si₃(0001)", "note": "SiI2CH3* has no spin in r²SCAN+rVV10, which would make the slab a stronger magnet. Its energy includes rev-vdW-DF2's change with spin less the clean slab's, of -0.01 eV. SiI2CH3* had the program's warning on its electronic state: unconfirmed state. CH3* has no spin in r²SCAN+rVV10, which would make the slab a stronger magnet. Its energy includes rev-vdW-DF2's change with spin less the clean slab's, of -0.03 eV. CH3* had the program's warning on its electronic state: unconfirmed state. SiI2* has no spin in r²SCAN+rVV10, which would make the slab a stronger magnet. Its energy includes rev-vdW-DF2's change with spin less the clean slab's, of -0.01 eV. SiI2* had the program's warning on its electronic state: unconfirmed state.", "rev-vdW-DF2": -0.59, "r²SCAN+rVV10": -0.56, "optB88-vdW": -0.56, "RPBE": -0.4}, {"member": "ZrSi₂(021)", "rev-vdW-DF2": -0.34, "r²SCAN+rVV10": -0.33, "optB88-vdW": -0.23, "RPBE": -0.34}, {"member": "hexagonal MoSi₂(10-11)", "note": "SiI2CH3* moves an atom of the slab by 1.09 Å, so it doesn't simply lie on the face as that was cut. SiI2* moves an atom of the slab by 0.87 Å, so it doesn't simply lie on the face as that was cut.", "rev-vdW-DF2": -0.38, "r²SCAN+rVV10": -0.4, "optB88-vdW": -0.33, "RPBE": -0.44}, {"member": "tetragonal MoSi₂(110)", "rev-vdW-DF2": 0.75, "r²SCAN+rVV10": 0.9, "optB88-vdW": 0.78, "RPBE": 0.98}, {"member": "tetragonal MoSi₂(112)", "note": "SiI2* has a pose 0.12 eV lower in rev-vdW-DF2 that counts as broken, though its Si–I distance is only 3.30 Å, so its energy depends on where a bond is taken to end.", "rev-vdW-DF2": -0.25, "r²SCAN+rVV10": -0.24, "optB88-vdW": -0.16, "RPBE": -0.12}, {"member": "tetragonal WSi₂(112)", "note": "SiI2* has a pose 0.14 eV lower in rev-vdW-DF2 that counts as broken, though its I–Si distance is only 3.29 Å, so its energy depends on where a bond is taken to end.", "rev-vdW-DF2": -0.33, "r²SCAN+rVV10": -0.39, "optB88-vdW": -0.24, "RPBE": -0.19}]}, {"quantity": "the barrier, as the rise from the reactants to the highest of them, the top and the products, in eV"}]}